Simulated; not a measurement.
{"formula": "C15H11Br2MnN3", "space_group": "C2/c", "property": "electric field gradients and quadrupole couplings", "method": {"name": "r²SCAN+rVV10", "program": "dft", "known_error": "In our tests on 74 crystals, none a known magnet or with a U, 83 quadrupole couplings lay typically 10% from the measured ones, but small ones can be far off, and in four salts with nearly degenerate d orbitals Fe's Mössbauer splittings were mostly 1.6 to 3 times too large."}, "notes": ["The gradients are for atoms at rest. Vzz is the tensor's principal value of largest size. A coupling is the size of eQVzz/h, for the isotope's tabulated quadrupole moment Q (Stone, IAEA, INDC(NDS)-0833, 2021). A site's number counts its element's sites in the structure's order.", "The gradients are those of the magnetic state, whose order, uneven filling of the orbitals or slight distortion can give a site a gradient or an asymmetry that the structure's symmetry forbids. Where it makes a site's atoms differ, the largest is given. An NQR line leaves out the hyperfine field of that order, which would split it.", "Our tests had no ²H, and no ¹⁴N in a molecule. Where water or a CH₃, NH₃ or NH₄ group turns, a measured coupling is an average, and can be far smaller.", "The remaining notes are on the crystal's structure and ground state.", "Without a U, the gap in r²SCAN+rVV10 of a compound with moments on an open d shell can be several times too narrow.", "r²SCAN+rVV10 can choose the wrong magnetic order, or give one to a crystal that really has none."], "caution": "Some of these results are doubtful; see the notes after them.", "values": {"sites": {"Mn": {"Vzz_1e21_V_per_m2": 3.78, "asymmetry": 0.55, "isotope": "55Mn", "quadrupole_coupling_size_MHz": 30.1, "highest_NQR_line_MHz": 8.59}, "C1": {"Vzz_1e21_V_per_m2": 4.26, "asymmetry": 0.14}, "C2": {"Vzz_1e21_V_per_m2": 2.57, "asymmetry": 0.79}, "C3": {"Vzz_1e21_V_per_m2": 3.06, "asymmetry": 0.17}, "C4": {"Vzz_1e21_V_per_m2": 2.34, "asymmetry": 0.85}, "C5": {"Vzz_1e21_V_per_m2": 3.28, "asymmetry": 0.73}, "C6": {"Vzz_1e21_V_per_m2": 3.17, "asymmetry": 0.16}, "C7": {"Vzz_1e21_V_per_m2": 3.05, "asymmetry": 0.1}, "C8": {"Vzz_1e21_V_per_m2": 3.98, "asymmetry": 0.05}, "N1": {"Vzz_1e21_V_per_m2": -7.45, "asymmetry": 0.01, "isotope": "14N", "quadrupole_coupling_size_MHz": 3.68, "highest_NQR_line_MHz": 2.77}, "N2": {"Vzz_1e21_V_per_m2": -7.5, "asymmetry": 0.13, "isotope": "14N", "quadrupole_coupling_size_MHz": 3.71, "highest_NQR_line_MHz": 2.9}, "H1": {"Vzz_1e21_V_per_m2": 2.77, "asymmetry": 0.06, "isotope": "2H", "quadrupole_coupling_size_MHz": 0.192, "highest_NQR_line_MHz": 0.147}, "H2": {"Vzz_1e21_V_per_m2": 2.77, "asymmetry": 0.07, "isotope": "2H", "quadrupole_coupling_size_MHz": 0.191, "highest_NQR_line_MHz": 0.147}, "H3": {"Vzz_1e21_V_per_m2": 2.75, "asymmetry": 0.07, "isotope": "2H", "quadrupole_coupling_size_MHz": 0.19, "highest_NQR_line_MHz": 0.146}, "H4": {"Vzz_1e21_V_per_m2": 2.75, "asymmetry": 0.07, "isotope": "2H", "quadrupole_coupling_size_MHz": 0.19, "highest_NQR_line_MHz": 0.146}, "H5": {"Vzz_1e21_V_per_m2": 2.89, "asymmetry": 0.05, "isotope": "2H", "quadrupole_coupling_size_MHz": 0.2, "highest_NQR_line_MHz": 0.152}, "H6": {"Vzz_1e21_V_per_m2": 2.7, "asymmetry": 0.04, "isotope": "2H", "quadrupole_coupling_size_MHz": 0.187, "highest_NQR_line_MHz": 0.142}, "Br": {"Vzz_1e21_V_per_m2": 13.9, "asymmetry": 0.2, "Vzz_axis": "towards a neighbouring Mn", "isotope": "79Br", "quadrupole_coupling_size_MHz": 104, "highest_NQR_line_MHz": 52.3}}}, "structure": {"cell": {"a": 16.834, "b": 9.374, "c": 11.434, "beta": 127.38}, "sites": [["Mn", "4e", 0, 0.2458, 0.25], ["C", "4e", 0, 0.72, 0.25], ["C", "8f", 0.0496, 0.0574, 0.7105], ["C", "8f", 0.0499, 0.206, 0.707], ["C", "8f", 0.1019, 0.0348, 0.1724], ["C", "8f", 0.1362, 0.2672, 0.149], ["C", "8f", 0.1575, 0.0181, 0.6289], ["C", "8f", 0.1938, 0.2226, 0.1062], ["C", "8f", 0.2048, 0.0775, 0.0966], ["N", "4e", 0, 0.0131, 0.25], ["N", "8f", 0.0919, 0.176, 0.1819], ["H", "4e", 0, 0.6045, 0.25], ["H", "8f", 0.087, 0.2633, 0.6703], ["H", "8f", 0.124, 0.3798, 0.1551], ["H", "8f", 0.1633, 0.1317, 0.6182], ["H", "8f", 0.2275, 0.3019, 0.08], ["H", "8f", 0.2493, 0.0369, 0.0642], ["Br", "8f", 0.1251, 0.3901, 0.4733]], "relaxed_in": "r²SCAN+rVV10", "starting_structure": "a measured one from the Crystallography Open Database"}, "ground_state": {"method": "r²SCAN+rVV10", "program": "dft", "energy_above_hull_meV_per_atom": 187, "magnetic_order": "antiferromagnetic", "kind_of_order_is_decided_in_this_method": false}, "notes_on_the_results": {"notes": ["By Löwdin's projections, Br's p orbital along the axis of Vzz holds 1.82 electrons, and the two across it 1.93 each on average. These counts move charge from anions to cations, so they compare only between sites with like neighbours, and to about 0.03 electron. In our tests an imbalance of under 0.2 electron followed the gradient poorly.", "Where the asymmetry is near 1, Vzz's sign and axis say little.", "The remaining notes are on the crystal's structure and ground state.", "Its volume ends 5% smaller than in the measured structure from which it began. The calculation leaves out thermal and zero-point expansion.", "The magnetic order is undecided, since the lowest states are too close to rank with confidence.", "The gap depends on the order: in r²SCAN+rVV10 and on the same k-points, another state, with a net moment of 5.0 μB per formula unit, has a gap that is 0.09 eV narrower."]}, "run_times": {"this_property": ["r²SCAN+rVV10 single point with electric field gradients (64 atoms, 60 k-points, spin-polarised): 3.2 min on 16 vCPUs (Intel Xeon).", "r²SCAN+rVV10 single point (64 atoms, 60 k-points, spin-polarised): 4.1 min on 16 vCPUs (Intel Xeon).", "Together these used 1.9 vCPU-hours."]}}